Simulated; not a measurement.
{"formula": "Pb2GeBr6", "space_group": "P-31m", "property": "effective masses", "method": {"name": "r²SCAN+rVV10 without spin–orbit coupling or phonons, as the bare bands' conductivity masses, averaged over each edge's carriers at 300 K", "program": "The DFT code and BoltzTraP2 26.3.1", "known_error": "Without spin–orbit coupling, masses in compounds of Tl, Pb, Bi, Po or At can be far off, and in our tests on two lead chalcogenides were about four times the measured ones or more."}, "notes": ["A carrier's mass is the harmonic mean over directions.", "The distance to the next band is the least at one k-point, among the states within 0.1 eV of the edge.", "Spin–orbit coupling on its heavy atoms can change the masses markedly.", "The remaining notes are on the crystal's structure and ground state.", "Without spin–orbit coupling, the gap in r²SCAN+rVV10 of a halide of Tl or Pb is typically about 10% too narrow.", "With spin–orbit coupling a gap in r²SCAN+rVV10 is usually too narrow, so it needn't be nearer the real one than the gap without."], "structure": {"cell": {"a": 7.37, "c": 6.366}, "sites": [["Pb", "2c", "1/3", "2/3", 0], ["Ge", "1a", 0, 0, 0], ["Br", "6k", 0.3118, 0, 0.2603]], "relaxed_in": "r²SCAN+rVV10", "starting_structure": "a calculated one from the Alexandria database"}, "values": {"electron_mass_mₑ": 0.42, "electron_masses_by_direction_mₑ": {"in the ab plane": 0.31, "along c": 1.3}, "electron_density_of_states_mass_mₑ": 0.48, "effective_density_of_conduction_states_at_300_K_per_cm3": 8.3e+18, "conduction_bottom_at": "A", "distance_to_the_next_conduction_band_eV": 1.23, "hole_mass_mₑ": 1.2, "hole_masses_by_direction_mₑ": {"in the ab plane": 1.4, "along c": 0.88}, "hole_density_of_states_mass_mₑ": 1.1, "effective_density_of_valence_states_at_300_K_per_cm3": 3e+19, "valence_top_at": "A", "distance_to_the_next_valence_band_eV": 0.24}, "ground_state": {"method": "r²SCAN+rVV10", "program": "dft", "energy_above_hull_meV_per_atom": 40, "magnetic_order": "none"}, "run_times": {"this_property": ["r²SCAN+rVV10 single point with band energies (9 atoms, 36 k-points, bands at 37 k-points): 15 s on 4 vCPUs (Intel Xeon).", "r²SCAN+rVV10 single point with band energies, 4 runs (9 atoms, 36 k-points): from 9 s (bands at 171 k-points) to 19 s (bands at 320 k-points) on 16 vCPUs, summing to 47 s.", "BoltzTraP2, band interpolation and Boltzmann transport (9 atoms, 4 bands, 251 irreducible k-points): 3 s on 4 vCPUs (AMD EPYC).", "Together these used 14 vCPU-minutes."]}}